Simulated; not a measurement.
{"material": "Ta₂C on O-terminated diamond(001)", "family": "contacts to diamond", "design": {"semiconductor": "diamond", "face": "(001)", "contact": "Ta2C", "termination": "O"}, "name": "Ta₂C on O-terminated diamond(001)", "semiconductor": "diamond", "semiconductor_face": "(001)", "contact": "Ta2C", "contact_structure": "relaxed from COD 8101059", "contact_space_group": "P-3m1", "spin": "none, so any magnetic order is left out", "terminating_element": "O", "segregated_element": null, "method": "Periodic cells of alternating semiconductor and contact, each with two interfaces and its own orientation of the contact, which takes the strain. The learned potential PET-MAD chose each cell's endings and arrangement. Our DFT code then relaxed all but the semiconductor's middle in r²SCAN (PAW, 480 eV). A barrier joins r²SCAN's Fermi level to the bulk's HSE06 band edges through the electrostatic potential in that middle, with spin–orbit coupling in the valence edge. It and the interface energy are means of the cell's two interfaces. The interface energy is against the bulk semiconductor and the strained contact, whose strain energy is the learned potential's, at the chemical potentials given, which are in the middle of any range that is left free, and against the pure element for any added atoms. That with no reservoir has each cell at the potentials that favour it least, of those that the two crystals allow. A relaxation has settled once its forces are under 0.12 eV/Å and the next step promises under 0.03 eV, or once they are under 0.35 eV/Å and two steps have gained under 0.03 eV.", "check_against_measurements": {"summary": "This method failed its comparison with measurements on such contacts. Against published hole barriers of 38 contacts on bare or terminated diamond, it was 0.62 eV off (root mean square), and 0.31 eV too high on average. The difference between two contacts or terminations was 0.66 eV off, which ties with the 0.67 eV of predicting none. Compounds and interface energies are unchecked. That comparison came before terminated faces were made to keep their order, and a rerun of most of those cases was no better. The calculated gap is 5.30 eV, against a measured 5.47 (as quoted by Baumann and Nemanich, Journal of Applied Physics 83, 2072, 1998). So these values are this method's, and aren't known to be a real contact's.", "properties": {}}, "notes": ["with one cell, the barrier is that of the arrangement found, and another search could give a different one", "the interface energy includes the added atoms' binding, against their own gas or crystal, so it can be negative", "every interface is clean and at 0 K; the search lets the outer 3 to 4 Å of each crystal mix, which for a reactive metal can take up most or all of the contact, as that may be only 11 Å thick", "the search is short and can miss the lowest arrangement, and the barriers have no image lowering or band bending", "the k-mesh is shifted to leave out the zone's centre, so states at a band's very edge aren't sampled; a negative barrier means that the Fermi level lies in the band, and its size is rough", "VASP supplied the band edges' small steps from the k-mesh to the true extrema, and the spin–orbit shift", "each face has one terminating atom for each of its outer atoms, and the search favoured arrangements that keep that layer on it under the contact"], "electron_barrier_eV": 3.16, "hole_barrier_eV": 2.14, "hse06_band_gap_eV": 5.3, "interface_energy_J_per_m2": -3.49, "interface_energy_with_no_reservoir_J_per_m2": -3.49, "values_are": "means over the cells", "cells_without_a_result": 0, "barrier_standard_error_eV": 0.52, "barrier_standard_error_is": "from the 0.52 eV by which such a contact's cells usually scatter", "chemical_potentials_against_the_elements_eV": {"C": 0.0, "Ta": -1.1}, "cells": [{"contact_face": "(0001)", "contact_strains_percent": [-2.9, -6.5], "area_angstrom2": 38.0, "formula": "C141O12Ta29", "electron_barrier_eV": 3.16, "hole_barrier_eV": 2.14, "interface_energy_J_per_m2": -3.49, "rough_electron_barriers_at_the_semiconductors_upper_and_lower_faces_from_the_field_in_its_middle_eV": [3.27, 3.05], "k_mesh": [6, 4, 1], "largest_force_eV_per_angstrom": 0.26, "relaxation_settled": true, "thickest_mixed_layer_angstrom": 0.0, "contact_atoms": 44, "contact_atoms_over_3.6_angstrom_from_the_semiconductors": 35, "structure_from_the_learned_potential": {"lattice_angstrom": [[-5.035, 0.0, 0.0], [-2.518, -7.553, 0.0], [0.079, 0.227, 36.119]], "species": ["Ta", "Ta", "Ta", "Ta", "Ta", "C", "C", "C", "C", "C", "Ta", "Ta", "Ta", "Ta", "Ta", "O", "O", "O", "O", "O", "O", "C", "C", "C", "C", "C", "C", "C", "C", "C", "C", "C", "C", "C", "C", "C", "C", "C", "C", "C", "C", "C", "C", "C", "C", "C", "C", "C", "C", "C", "C", "C", "C", "C", "C", "C", "C", "C", "C", "C", "C", "C", "C", "C", "C", "C", "C", "C", "C", "C", "C", "C", "C", "C", "C", "C", "C", "C", "C", "C", "C", "C", "C", "C", "C", "C", "C", "C", "C", "C", "C", "C", "C", "C", "C", "C", "C", "C", "C", "C", "C", "C", "C", "C", "C", "C", "C", "C", "C", "C", "C", "C", "C", "C", "C", "C", "C", "C", "C", "C", "C", "C", "C", "C", "C", "C", "C", "C", "C", "C", "C", "C", "C", "C", "C", "C", "C", "C", "C", "C", "C", "C", "C", "C", "C", "C", "C", "O", "O", "O", "O", "O", "O", "Ta", "Ta", "Ta", "Ta", "C", "C", "C", "C", "C", "Ta", "Ta", "Ta", "Ta", "Ta", "Ta", "Ta", "Ta", "Ta", "Ta", "C", "C", "C", "C", "C", "Ta", "Ta", "Ta", "Ta", "Ta"], "cartesian_positions_angstrom": [[-5.819, -7.775, -13.441], [-3.295, -3.231, -13.409], [-5.813, -4.737, -13.437], [-0.784, -1.733, -13.404], [-3.321, -6.255, -13.415], [-4.16, -7.766, -12.103], [-6.612, -6.256, -12.115], [-4.097, -1.74, -12.056], [-1.588, -3.221, -12.05], [-4.156, -4.747, -12.088], [-7.463, -7.748, -10.924], [-2.419, -4.779, -10.912], [-4.887, -3.207, -10.752], [-4.952, -6.262, -10.701], [-2.365, -1.736, -10.727], [-1.32, -0.14, -9.35], [-6.259, -7.476, -9.291], [-3.842, -4.878, -9.353], [-1.266, -2.659, -9.197], [-6.258, -5.107, -9.283], [-3.79, -2.368, -9.189], [-1.258, -0.446, -7.977], [-6.282, -7.137, -7.966], [-1.242, -2.142, -7.922], [-3.78, -4.583, -7.98], [-6.293, -5.438, -7.961], [-3.765, -2.885, -7.919], [-2.514, -7.553, -7.16], [-2.519, -5.024, -7.156], [-2.512, -0.006, -7.142], [-5.028, -2.52, -7.09], [-5.035, -5.02, -7.141], [-2.506, -2.524, -7.094], [-2.582, -6.289, -6.245], [-4.978, -1.253, -6.225], [-4.968, -6.291, -6.235], [-2.568, -1.259, -6.223], [-5.087, -3.777, -6.215], [-2.458, -3.778, -6.225], [-6.298, -6.289, -5.359], [-1.256, -1.249, -5.348], [-3.768, -3.776, -5.344], [-3.769, -6.296, -5.317], [-1.26, -3.786, -5.314], [-3.774, -1.254, -5.316], [-6.299, -7.547, -4.447], [-3.774, -5.031, -4.442], [-1.257, -0.004, -4.442], [-1.261, -2.515, -4.444], [-6.296, -5.038, -4.438], [-3.772, -2.518, -4.436], [-5.036, -5.036, -3.561], [-5.036, -2.518, -3.561], [-2.518, -5.036, -3.561], [-2.518, -2.518, -3.561], [-2.518, 0.0, -3.561], [0.0, 0.0, -3.561], [-5.036, -3.777, -2.67], [-5.036, -1.259, -2.67], [-2.518, -3.777, -2.67], [-2.518, -1.259, -2.67], [-5.036, -6.294, -2.67], [-2.518, -6.294, -2.67], [-3.777, -6.294, -1.78], [-3.777, -3.777, -1.78], [-6.294, -6.294, -1.78], [-6.294, -3.777, -1.78], [-1.259, -1.259, -1.78], [-3.777, -1.259, -1.78], [-3.777, -5.036, -0.89], [-3.777, -2.518, -0.89], [-6.294, -5.036, -0.89], [-1.259, -2.518, -0.89], [-1.259, 0.0, -0.89], [-3.777, 0.0, -0.89], [-2.518, -7.553, 0.0], [-2.518, -5.036, 0.0], [-5.036, -7.553, 0.0], [-5.036, -5.036, 0.0], [-5.036, -2.518, 0.0], [-2.518, -2.518, 0.0], [-2.518, -6.294, 0.89], [-2.518, -3.777, 0.89], [-5.036, -6.294, 0.89], [-5.036, -3.777, 0.89], [-5.036, -1.259, 0.89], [-2.518, -1.259, 0.89], [-3.777, -1.259, 1.78], [-6.294, -6.294, 1.78], [-1.259, -1.259, 1.78], [-3.777, -6.294, 1.78], [-3.777, -3.777, 1.78], [-1.259, -3.777, 1.78], [-6.294, -7.553, 2.67], [-6.294, -5.036, 2.67], [-3.777, -7.553, 2.67], [-3.777, -5.036, 2.67], [-3.777, -2.518, 2.67], [-1.259, -2.518, 2.67], [-2.518, -2.518, 3.561], [-5.036, -7.553, 3.561], [-5.036, -2.518, 3.561], [-2.518, -7.553, 3.561], [-2.518, -5.036, 3.561], [-5.036, -5.036, 3.561], [-5.035, -1.26, 4.447], [-2.519, -6.291, 4.447], [-2.52, -3.775, 4.451], [-5.035, -3.78, 4.451], [-2.517, -1.257, 4.452], [-5.035, -6.297, 4.453], [-1.253, -1.251, 5.341], [-6.296, -3.774, 5.338], [-6.301, -6.294, 5.34], [-3.781, -1.257, 5.341], [-3.772, -6.297, 5.341], [-3.776, -3.779, 5.347], [-1.258, -2.51, 6.224], [-6.297, -5.037, 6.226], [-3.777, -5.045, 6.234], [-3.779, -2.511, 6.229], [-1.252, 0.002, 6.237], [-3.791, 0.001, 6.231], [-2.522, 0.002, 7.08], [-5.039, -5.021, 7.108], [-2.517, -2.531, 7.102], [-5.037, -2.483, 7.126], [-2.518, -5.066, 7.129], [-0.002, 0.004, 7.174], [-5.032, -6.298, 7.946], [-2.518, -1.253, 7.942], [-5.04, -3.7, 7.991], [-2.524, -3.848, 7.989], [-2.52, -6.305, 8.099], [-5.038, -1.246, 8.095], [-1.267, -3.78, 8.89], [-3.782, -3.767, 8.89], [-3.697, -1.246, 8.92], [-6.215, -6.302, 8.918], [-3.858, -6.294, 8.932], [-1.338, -1.252, 8.926], [-3.357, -2.524, 9.701], [-4.204, -5.006, 9.701], [-1.686, -2.537, 9.7], [-5.874, -5.027, 9.697], [-3.344, 0.008, 9.774], [-4.212, -7.554, 9.782], [-3.731, -2.497, 11.023], [-3.833, -5.01, 11.02], [-1.325, -2.536, 11.023], [-6.236, -5.056, 11.023], [-3.702, 0.009, 11.108], [-1.347, -0.001, 11.132], [-5.023, -6.189, 12.406], [-2.513, -1.361, 12.402], [-2.523, -4.614, 12.54], [-5.045, -2.938, 12.541], [-0.83, -1.514, 13.705], [-3.344, -6.032, 13.711], [-5.811, -4.514, 13.712], [-3.294, -3.035, 13.708], [-5.844, -7.549, 13.783], [-6.65, -6.051, 14.988], [-4.133, -1.498, 14.986], [-4.079, -7.552, 15.015], [-4.176, -4.509, 15.084], [-1.66, -3.038, 15.083], [-7.445, -7.55, 17.541], [-4.932, -6.042, 17.536], [-2.414, -4.533, 17.536], [-4.931, -3.013, 17.535], [-2.414, -1.505, 17.535], [-0.721, -1.508, 18.829], [-5.757, -7.551, 18.832], [-3.24, -6.038, 18.829], [-5.754, -4.525, 18.824], [-3.236, -3.02, 18.824], [-4.061, -7.55, 20.144], [-6.582, -6.039, 20.14], [-4.064, -4.529, 20.143], [-1.548, -3.015, 20.142], [-4.064, -1.511, 20.144]]}, "structure_relaxed_in_r2scan": {"lattice_angstrom": [[-5.035, 0.0, 0.0], [-2.518, -7.553, 0.0], [-1.622, 0.253, 36.035]], "species": ["Ta", "Ta", "Ta", "Ta", "Ta", "C", "C", "C", "C", "C", "Ta", "Ta", "Ta", "Ta", "Ta", "O", "O", "O", "O", "O", "O", "C", "C", "C", "C", "C", "C", "C", "C", "C", "C", "C", "C", "C", "C", "C", "C", "C", "C", "C", "C", "C", "C", "C", "C", "C", "C", "C", "C", "C", "C", "C", "C", "C", "C", "C", "C", "C", "C", "C", "C", "C", "C", "C", "C", "C", "C", "C", "C", "C", "C", "C", "C", "C", "C", "C", "C", "C", "C", "C", "C", "C", "C", "C", "C", "C", "C", "C", "C", "C", "C", "C", "C", "C", "C", "C", "C", "C", "C", "C", "C", "C", "C", "C", "C", "C", "C", "C", "C", "C", "C", "C", "C", "C", "C", "C", "C", "C", "C", "C", "C", "C", "C", "C", "C", "C", "C", "C", "C", "C", "C", "C", "C", "C", "C", "C", "C", "C", "C", "C", "C", "C", "C", "C", "C", "C", "C", "O", "O", "O", "O", "O", "O", "Ta", "Ta", "Ta", "Ta", "C", "C", "C", "C", "C", "Ta", "Ta", "Ta", "Ta", "Ta", "Ta", "Ta", "Ta", "Ta", "Ta", "C", "C", "C", "C", "C", "Ta", "Ta", "Ta", "Ta", "Ta"], "cartesian_positions_angstrom": [[-5.723, -7.806, -13.449], [-3.206, -3.266, -13.415], [-5.724, -4.777, -13.45], [-0.686, -1.765, -13.412], [-3.216, -6.292, -13.438], [-4.033, -7.795, -12.123], [-6.528, -6.292, -12.126], [-4.011, -1.762, -12.096], [-1.495, -3.264, -12.094], [-4.032, -4.783, -12.125], [-7.348, -7.794, -10.904], [-2.31, -4.782, -10.904], [-4.792, -3.257, -10.784], [-4.834, -6.279, -10.778], [-2.275, -1.765, -10.785], [-1.324, -0.142, -9.371], [-6.261, -7.471, -9.25], [-3.836, -4.886, -9.372], [-1.246, -2.674, -9.217], [-6.257, -5.127, -9.25], [-3.764, -2.362, -9.214], [-1.268, -0.442, -7.994], [-6.302, -7.141, -7.943], [-1.245, -2.15, -7.945], [-3.788, -4.59, -7.995], [-6.305, -5.453, -7.941], [-3.766, -2.885, -7.944], [-2.527, -7.558, -7.156], [-2.532, -5.031, -7.157], [-2.516, -0.009, -7.15], [-5.028, -2.518, -7.113], [-5.036, -5.029, -7.152], [-2.512, -2.517, -7.115], [-2.586, -6.296, -6.243], [-4.987, -1.255, -6.228], [-4.972, -6.293, -6.241], [-2.569, -1.257, -6.222], [-5.083, -3.78, -6.226], [-2.465, -3.782, -6.228], [-6.296, -6.297, -5.365], [-1.258, -1.255, -5.354], [-3.773, -3.779, -5.352], [-3.776, -6.296, -5.322], [-1.257, -3.782, -5.32], [-3.779, -1.254, -5.32], [-6.297, -7.548, -4.449], [-3.78, -5.032, -4.448], [-1.258, -0.006, -4.447], [-1.257, -2.511, -4.452], [-6.294, -5.045, -4.452], [-3.779, -2.522, -4.45], [-5.036, -5.036, -3.561], [-5.036, -2.518, -3.561], [-2.518, -5.036, -3.561], [-2.518, -2.518, -3.561], [-2.518, 0.0, -3.561], [0.0, 0.0, -3.561], [-5.036, -3.777, -2.67], [-5.036, -1.259, -2.67], [-2.518, -3.777, -2.67], [-2.518, -1.259, -2.67], [-5.036, -6.294, -2.67], [-2.518, -6.294, -2.67], [-3.777, -6.294, -1.78], [-3.777, -3.777, -1.78], [-6.294, -6.294, -1.78], [-6.294, -3.777, -1.78], [-1.259, -1.259, -1.78], [-3.777, -1.259, -1.78], [-3.777, -5.036, -0.89], [-3.777, -2.518, -0.89], [-6.294, -5.036, -0.89], [-1.259, -2.518, -0.89], [-1.259, 0.0, -0.89], [-3.777, 0.0, -0.89], [-2.518, -7.553, 0.0], [-2.518, -5.036, 0.0], [-5.036, -7.553, 0.0], [-5.036, -5.036, 0.0], [-5.036, -2.518, 0.0], [-2.518, -2.518, 0.0], [-2.518, -6.294, 0.89], [-2.518, -3.777, 0.89], [-5.036, -6.294, 0.89], [-5.036, -3.777, 0.89], [-5.036, -1.259, 0.89], [-2.518, -1.259, 0.89], [-3.777, -1.259, 1.78], [-6.294, -6.294, 1.78], [-1.259, -1.259, 1.78], [-3.777, -6.294, 1.78], [-3.777, -3.777, 1.78], [-1.259, -3.777, 1.78], [-6.294, -7.553, 2.67], [-6.294, -5.036, 2.67], [-3.777, -7.553, 2.67], [-3.777, -5.036, 2.67], [-3.777, -2.518, 2.67], [-1.259, -2.518, 2.67], [-2.518, -2.518, 3.561], [-5.036, -7.553, 3.561], [-5.036, -2.518, 3.561], [-2.518, -7.553, 3.561], [-2.518, -5.036, 3.561], [-5.036, -5.036, 3.561], [-5.037, -1.261, 4.45], [-2.518, -6.292, 4.448], [-2.521, -3.774, 4.452], [-5.038, -3.779, 4.452], [-2.516, -1.254, 4.452], [-5.035, -6.299, 4.452], [-1.254, -1.256, 5.339], [-6.297, -3.776, 5.34], [-6.299, -6.295, 5.338], [-3.78, -1.257, 5.338], [-3.771, -6.295, 5.341], [-3.779, -3.778, 5.342], [-1.258, -2.512, 6.227], [-6.295, -5.039, 6.227], [-3.773, -5.04, 6.233], [-3.78, -2.513, 6.229], [-1.247, -0.0, 6.234], [-3.788, 0.001, 6.231], [-2.52, 0.001, 7.077], [-5.036, -5.025, 7.109], [-2.517, -2.531, 7.105], [-5.037, -2.485, 7.131], [-2.514, -5.067, 7.133], [0.003, -0.001, 7.178], [-5.037, -6.304, 7.949], [-2.522, -1.251, 7.944], [-5.028, -3.706, 7.994], [-2.512, -3.844, 7.992], [-2.52, -6.306, 8.103], [-5.036, -1.25, 8.103], [-1.252, -3.777, 8.891], [-3.767, -3.776, 8.897], [-3.7, -1.252, 8.935], [-6.22, -6.297, 8.933], [-3.856, -6.303, 8.93], [-1.337, -1.25, 8.924], [-3.341, -2.532, 9.718], [-4.188, -5.021, 9.7], [-1.663, -2.53, 9.695], [-5.866, -5.017, 9.715], [-3.34, 0.003, 9.786], [-4.221, -7.557, 9.793], [-3.67, -2.544, 11.055], [-3.793, -5.044, 11.005], [-1.267, -2.501, 11.0], [-6.195, -5.016, 11.052], [-3.694, 0.003, 11.122], [-1.353, -0.0, 11.143], [-5.021, -6.168, 12.456], [-2.498, -1.381, 12.457], [-2.56, -4.55, 12.533], [-5.077, -2.996, 12.534], [-0.816, -1.52, 13.707], [-3.334, -6.026, 13.704], [-5.846, -4.534, 13.726], [-3.33, -3.017, 13.726], [-5.822, -7.55, 13.79], [-6.647, -6.057, 14.994], [-4.129, -1.493, 14.988], [-4.054, -7.554, 15.057], [-4.188, -4.509, 15.077], [-1.673, -3.042, 15.078], [-7.417, -7.55, 17.542], [-4.903, -6.046, 17.52], [-2.384, -4.534, 17.53], [-4.902, -3.01, 17.529], [-2.389, -1.501, 17.521], [-0.697, -1.506, 18.825], [-5.732, -7.548, 18.828], [-3.217, -6.039, 18.824], [-5.731, -4.526, 18.819], [-3.212, -3.019, 18.82], [-4.04, -7.549, 20.116], [-6.553, -6.037, 20.114], [-4.041, -4.527, 20.12], [-1.519, -3.016, 20.114], [-4.036, -1.51, 20.123]]}}], "run_times": ["structure search with the learned potential PET-MAD, 2 runs (182 to 185 atoms): 868 to 1,130 s each on 16 vCPUs (Intel Xeon).", "r²SCAN relaxation in our DFT code (182 atoms): 664 s on 16 vCPUs (Intel Xeon).", "r²SCAN single point in our DFT code (182 atoms): 927 s on 16 vCPUs (Intel Xeon)."]}